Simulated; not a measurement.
{"material": "amorphous Zr₂₁Si₁₀Te₆₉ oxide", "nominal_atomic_percent": {"O": 66.67, "Si": 3.33, "Te": 23.0, "Zr": 7.0}, "how_its_cells_were_made": "The learned potential PET-MAD-S 1.6 cooled 6 melts of about 100 atoms (starting temperature 2800 to 3200 K) at 61 to 70 K/ps, with its pressure corrected to DFT's, to 45% of their starting temperature, and then to 300 K in a few ps. VASP, in r²SCAN+rVV10 without spin, then relaxed each glass's atoms and volume at 0 K. Springs kept the hot anions from pairing. So fast a quench leaves more disorder than a real glass has, and the composition may really crystallise or unmix.", "cells": 6, "density": {"method": "The volume that VASP's r²SCAN+rVV10 gave after the learned potential's quench.", "known_error": "It was 4% from the measured density (root mean square) in 45 oxide glasses and dense films.", "g_per_cm3": 5.07}, "thermal_conductivity": {"method": "Calculated by the harmonic theory of Allen and Feldman, in r²SCAN+rVV10 without spin, by our plane-wave PAW DFT code. That relaxed each cell's atoms again at its volume, to 0.003 eV/Å, and found its force constants by perturbation theory, at 500 eV and Γ. They were interpolated to 4×4×4 wavevectors, with the long-ranged forces of the Born charges. A mode's diffusivity sums its couplings to the others by the heat flux, and we gave that sum's delta function a Gaussian's standard deviation of 0.99 to 1 meV, which is four spacings of the lower half of the modes. The modes have Bose–Einstein statistics, and the structure is frozen at every temperature. Anharmonicity, the long free paths of sound waves, any electrons' heat and a film's interfaces are left out.", "known_error": "It usually reads low, and it failed its check on films. For about 55 bulk oxide glasses at room temperature, it gave a median 0.8 of the measured value, and 0.65 to 1.1 for eight in ten. About a quarter of those were measured as diffusivities, which we multiplied by our own heat capacities. For 19 oxide and nitride films the median was 0.8 too, but that range was 0.5 to 1.6, and it predicted the changes between one laboratory's films no better than assuming none. In–Zn and In–Ga–Zn oxides read 0.45 to 0.75, and no oxide of Hf or Zr could be checked. Other temperatures are nearly unchecked, and the cold values can be much lower still, as Si₃N₄'s was at 100 K.", "numerical_tests": "In tests on three to fourteen oxide cells each, other k-points, a higher cutoff or HSE06 moved the value at 300 K by under 2%. Twice the atoms moved Al₂O₃'s by 2%, and SiO₂'s by −1 ± 8%. VASP's force constants, with our own sum, agreed within 3% in two cells.", "cautions": ["Some of these results are doubtful; see the notes after them."], "at_300_k_w_per_m_k": 0.523, "its_standard_error_over_the_cells": 0.008, "by_cell_at_300_k_w_per_m_k": {"1": 0.533, "2": 0.494, "3": 0.513, "4": 0.552, "5": 0.518, "6": 0.525}, "thermal_diffusivity_at_300_k_mm2_per_s": 0.258, "by_temperature_w_per_m_k": {"100 K": 0.295, "150 K": 0.384, "200 K": 0.446, "250 K": 0.491, "300 K": 0.523, "400 K": 0.563, "500 K": 0.587, "600 K": 0.601}, "notes_on_the_results": {"cautions": ["In cells 4 and 5, some interpolated modes away from Γ are imaginary, and are left out."]}}, "minimum_thermal_conductivity": {"method": "Cahill and Pohl's formula, for comparison, with the speeds of sound from Voigt's averages of VASP's r²SCAN+rVV10 elastic constants. For those a learned potential proposed how the ions follow a strain.", "known_error": "For about 75 oxides and nitrides, the value at 300 K was a median 1.0 times the measured one, and 0.7 to 1.6 for eight in ten. Such cells' Young's moduli average about a fifth under the measured ones, so the speeds are probably a tenth low.", "longitudinal_and_transverse_speeds_km_per_s": [3.62, 2.07], "at_300_k_w_per_m_k": 0.66, "at_high_temperature_w_per_m_k": 0.69}, "thermodynamics": {"method": "Our harmonic sums over the same r²SCAN+rVV10 modes of our DFT code, at constant volume.", "known_error": "They weren't checked against measurements. They leave out anharmonicity, expansion, the glass transition and the configurational entropy.", "heat_capacity_j_per_g_k": {"100 K": 0.187, "150 K": 0.265, "200 K": 0.323, "250 K": 0.367, "300 K": 0.4, "400 K": 0.443, "500 K": 0.468, "600 K": 0.484}, "vibrational_entropy_at_300_k_j_per_k_and_mole_of_atoms": 22.3, "zero_point_energy_mev_per_atom": 67.2}, "vibrations": {"method": "Our sums over the same harmonic r²SCAN+rVV10 modes and Allen–Feldman diffusivities of our DFT code, with the cells pooled. A participation ratio is 1 where all atoms share a mode's energy equally.", "known_error": "They weren't checked against measurements. In four cells of various glasses, VASP's wavenumbers agreed within about 5 cm⁻¹ (root mean square). So small a cell describes the lowest band poorly, and overstates a localised mode's participation ratio.", "columns": ["per cent of the modes", "their mean diffusivity in mm²/s", "per cent of the conductivity at 300 K", "their mean participation ratio at Γ", "per cent of the infrared intensity at Γ, by the Born charges of every cell"], "by_wavenumber_per_cm": {"0 to 100": [13.9, 0.411, 29.0, 0.27, 1.5], "100 to 200": [18.7, 0.266, 24.4, 0.37, 5.9], "200 to 300": [17.0, 0.239, 18.5, 0.37, 14.1], "300 to 400": [13.3, 0.218, 11.9, 0.31, 15.2], "400 to 500": [10.0, 0.172, 6.1, 0.2, 12.0], "500 to 600": [6.7, 0.159, 3.1, 0.14, 12.1], "600 to 700": [7.6, 0.197, 3.6, 0.16, 17.8], "700 to 800": [6.5, 0.214, 2.7, 0.15, 8.8], "800 to 900": [3.4, 0.114, 0.6, 0.07, 5.1], "900 to 1000": [1.9, 0.057, 0.1, 0.05, 4.5], "1000 to 1100": [0.9, 0.055, 0.0, 0.03, 2.6], "1100 to 1200": [0.1, 0.051, 0.0, 0.02, 0.4]}}, "dielectric_response": {"method": "Perturbation theory in r²SCAN+rVV10 by our DFT code, on a shifted 2×2×2 mesh, with the ions' part from the harmonic modes at Γ. One soft mode can dominate that part in a cell, so these are medians over every cell.", "known_error": "These weren't themselves checked against measurements. In 356 oxide cells both constants were a median 2% above those of a method in VASP, whose static constant erred by about 25% against measured oxides. That one was 1.6 to 1.8 times too high for five of nine films with much La or Zr, and only 0.4 to 0.6 of the four highest measured constants, those of Nb₂O₅, SrTa₂O₆, LaLuO₃ and a bismuth borate.", "electronic_dielectric_constant": 4.17, "static_dielectric_constant": 18.6, "mean_born_charges_e": {"O": -2.17, "Si": 3.82, "Te": 4.07, "Zr": 5.45}}, "run_times": ["r²SCAN+rVV10 relaxation, perturbation theory with a field and Allen–Feldman sums in our DFT code, 6 runs (99 to 102 atoms): 682 to 907 s each on 16 vCPUs (AMD EPYC)."]}